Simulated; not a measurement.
{"formula": "NaLi2NpBr8", "space_group": "P-1", "property": "Mössbauer parameters", "of": {"nucleus": "237Np"}, "method": {"name": "r²SCAN", "program": "dft", "known_error": "In our tests its isomer shifts missed 6 measured ones by 6 mm/s on average, of a range of 92."}, "notes": ["The parameters are for atoms at rest. They are calculated with harder PAW data than usual. Velocities are for the γ ray of 59.54 keV. They are calculated without the U, on the structure and in the magnetic order that r²SCAN+U gave. The coupling is eQVzz, for the ground level's tabulated quadrupole moment Q of +3886 mb (Stone, IAEA, INDC(NDS)-0833, 2021).", "The isomer shift is against NpAl₂, from the density at the nucleus by a straight line that is fitted to the measured shifts of 6 sites. So few sites, of which only one is in a metal, make the known error itself unsure. The one of Np(VI) was missed by 16 mm/s when it was left out of the fit. We haven't compared this nucleus's calculated couplings with measured ones.", "Spin–orbit coupling is left out, which can move the gradients at and beside Np. In our tests it moved some heavy elements' by next to nothing, and Bi's in Bi₂Se₃ by over half.", "The gradients are those of the magnetic state, whose order, uneven filling of the orbitals or slight distortion can give a site a gradient or an asymmetry that the structure's symmetry forbids.", "The remaining notes are on the crystal's structure and ground state.", "The ground state's moments on neptunium are the spins alone, without the orbital moments that spin–orbit coupling brings. The real moments on neptunium, and their order, may be quite different, or they may vanish.", "r²SCAN+U can choose the wrong magnetic order, or give one to a crystal that really has none."], "caution": "The crystal's structure or ground state is in some doubt; see the notes after the results.", "values": {"sites": {"Np": {"isomer_shift_mm_per_s": -16, "quadrupole_coupling_mm_per_s": null}}}, "structure": {"cell": {"a": 6.687, "b": 6.99, "c": 8.594, "alpha": 74.37, "beta": 92.62, "gamma": 79.01}, "sites": [["Na", "1a", 0, 0, 0], ["Li", "2i", 0.4516, 0.3615, 0.1607], ["Np", "1b", 0, 0, 0.5], ["Br", "2i", 0.0999, 0.2524, 0.2189], ["Br", "2i", 0.1473, 0.2148, 0.6751], ["Br", "2i", 0.3677, 0.7458, 0.5414], ["Br", "2i", 0.4016, 0.7364, 0.072]], "relaxed_in": "r²SCAN+U (U = 1 eV on Np)", "starting_structure": "a calculated one from the Alexandria database"}, "ground_state": {"method": "r²SCAN+U", "program": "dft", "energy_above_hull_meV_per_atom": 105, "magnetic_order": "antiferromagnetic"}, "notes_on_the_results": {"notes": ["At Np the calculation gives a quadrupole coupling eQVzz of −11.32 mm/s, from Vzz = −5.78 at 67° to its shortest bond (to Br) and η = 0.79, with Vzz in 10²¹ V/m².", "No quadrupole coupling is given as a value, since the f shell may be partly filled, and this calculation can't be relied on for which of its orbitals are filled.", "No hyperfine field is given, since at Np it usually comes mostly from the 5f electrons' orbital moment, which needs spin–orbit coupling.", "The remaining notes are on the crystal's structure and ground state.", "The electrons with a U may settle in several states, and this is the lowest that a search found in this cell."]}, "run_times": {"this_property": ["r²SCAN single point, 2 runs (24 atoms, spin-polarised): 52 s (18 k-points) and 3.2 min (60 k-points) on 16 vCPUs (Intel Xeon).", "r²SCAN single point with electric field gradients (24 atoms, 60 k-points, spin-polarised, 800 eV cutoff): 24 min on 16 vCPUs (Intel Xeon).", "Together these used 7.5 vCPU-hours."]}}